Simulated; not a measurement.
{"formula": "CoSbS3", "space_group": "Pnma", "property": "point defect", "of": {"defect": "Ni on Sb's site"}, "method": {"name": "HSE06 supercell at one k-point, with the atoms held where r²SCAN left them after a search in PBEsol, and corrected for its size", "program": "VASP 6.6.1, with our DFT code for the band gap and the permittivities, and pydefect 0.10.1 for the correction", "known_error": "Twelve levels of V to Ni in five semiconductors, none an oxide or halide, lay 0.2 eV too near the valence band on average and up to 0.75."}, "notes": ["Charges from +1 to −3 were calculated, in a supercell of 80 atoms whose images lie 11.1 Å apart. There, at one mean-value k-point, away from Γ, VASP relaxed 27 defect structures with PBEsol, and then, with r²SCAN, the best at each charge that the defect held. A relaxation stops, often at its first step in the second functional, once it is predicted to gain under 4 meV more in the first or 8 meV in the second, and that gain is counted. One that runs out of steps may have up to 50 meV left. The size correction (after Kumagai and Oba) uses a static permittivity of 19 to 62 by axis.", "Only the nearest neighbours are listed, so longer bonds may be left out.", "HSE06 may make the gap of a non-magnetic compound of Co far too wide, as it does pyrite's by over 1 eV, so levels may lie nearer one edge or both than is given."], "caution": "Some of these results are doubtful; see the notes after them.", "values": {"host_band_gap_eV": 1.05, "stable_charges": [0, -1], "further_charges_may_be_stable": true, "transition_levels": [{"charges": "0/-1", "above_valence_band_eV": null, "below_conduction_band_eV": null}]}, "structure": {"cell": {"a": 8.502, "b": 3.537, "c": 12.551}, "sites": [["Co", "4c", 0.1565, 0.25, 0.0463], ["Sb", "4c", 0.0191, 0.25, 0.6653], ["S", "4c", 0.1831, 0.25, 0.4925], ["S", "4c", 0.2813, 0.25, 0.2067], ["S", "4c", 0.4991, 0.25, 0.5969]], "relaxed_in": "r²SCAN", "starting_structure": "a calculated one from the Alexandria database"}, "ground_state": {"method": "r²SCAN", "program": "our DFT code", "energy_above_hull_meV_per_atom": 36, "magnetic_order": "none"}, "notes_on_the_results": {"notes": ["VASP then ran HSE06 on five of the defect's structures and on the perfect cell, with the atoms held. Those are the states that were stable in r²SCAN or might become so, with any other spin that lay lowest in PBEsol but that neither of the two could hold, and the hybrid hasn't tested any other charge. The valence-band top is the perfect cell's highest level, moved by r²SCAN's step from its k-point to the true top, and the gap of 1.1 eV is HSE06's by our DFT code. These values leave out spin–orbit coupling, which hardly changes the ground state's gap.", "As the Fermi level rises through the gap, the defect's charge goes from 0 to −1. (0/−1) isn't settled: at a charge of 0, a further hole may well be held like the one before it, but this method can't show by how much. It isn't known whether the defect can turn positive.", "Counting from the valence-band top, the study from r²SCAN's energies, in the same gap, has (0/−1) at 0.21 eV; (−1/−2) at 0.95 eV.", "At a charge of −1, with two unpaired electrons and 75% of the atoms' spin on one Ni, it has 4 S at 2.22 to 2.50 Å, where Sb had 4 S at 2.51 to 2.99 Å, and lies 0.8 Å off the site.", "At a charge of −2, HSE06 leaves a force of 0.9 eV/Å, net of any in the perfect cell, on an atom of a localised state that misses being stable by 0.02 eV, so that state might gain up to some tenths of an eV by relaxing.", "Where Ni has a partly filled d or f shell, its levels are less sure, since its structures and spins come from semilocal functionals, and a hybrid too can misplace such a shell. Not every starting structure settled in the search for a distortion that traps a hole at a charge of −3, so a lower state at a charge of −2 may have been missed.", "These further numbers aren't settled. By HSE06's own states, at 0, −1, −2 and −3, (0/−1) lies 0.37 eV inside the valence band.", "The remaining notes are on the crystal's structure and ground state.", "In r²SCAN, a gap as narrow as this crystal's is often half the real one, or less."]}, "run_times": {"this_property": ["Our DFT code, r²SCAN single point (20 atoms, 32 k-points): 16 s on 4 vCPUs (Intel Xeon).", "Our DFT code, r²SCAN single point (20 atoms, 165 k-points): 17 s on 16 vCPUs (Intel Xeon).", "Our DFT code, HSE06 single point with band energies (20 atoms, 48 k-points, bands at 5 k-points): 94 s on 32 vCPUs (AMD EPYC).", "Our DFT code, r²SCAN single point with band energies (20 atoms, 64 k-points, bands at 4 k-points): 33 s on 4 vCPUs (Intel Xeon).", "Our DFT code, r²SCAN DFPT Γ-point phonons, permittivity and Born charges with their ground state (20 atoms, 60 k-points, further k-points of its own for the field's response): 5.7 min on 16 vCPUs (Intel Xeon).", "Our DFT code, r²SCAN DFPT Γ-point phonons with their ground state (20 atoms, 240 k-points): 4.7 min on 16 vCPUs (Intel Xeon).", "pydefect, finite-size charge corrections, 38 runs: 2 to 4 s each on 4 vCPUs, summing to 92 s.", "Its runs, timed or not, include those on the perfect crystal, and the semilocal search for the defect's structures."]}}